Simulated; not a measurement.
{"material": "amorphous AlNdO₃ on 4H-SiC", "family": "amorphous insulators on GaN and silicon carbide", "design": {"channel": "4H-SiC", "host": "Al", "guest": "Nd", "share": 0.5, "nitrogen": 0}, "what": "one periodic stack of amorphous AlNdO₃ and 4H-SiC(0001), with two interfaces", "formula": "Al20Nd20C120H24O72Si120", "method": "Quenched from the melt with the learned potential PET-MAD, and partly relaxed in r²SCAN (our DFT code) with the channel's inner planes held. The barriers use this stack's line-up, HSE06 edges for the channel, and dielectric-dependent PBE0 edges for the vibrating glass. The channel is two mirrored halves, whose backs are capped with hydrogen and face each other across a gap.", "check_against_measurements": {"summary": "Barriers for holes were compared with 18 photoemission values from three groups, mostly of simple oxides on GaN. A change of insulator within one group's values was 0.63 eV off, against 1.03 eV for predicting no change, but among the metal oxides alone it was hardly better than predicting no change. Barriers for electrons failed the same check (1.6 eV off, no better than no change), and oxynitrides, the interface's own dipole and the other properties are unchecked.", "properties": {"barrier for holes": {"bar": "missed, with an error in a change of 0.63 eV, where 0.5 was allowed and predicting no change gives 1.03", "least_change_taken_as_resolved": "0.65 eV"}}, "failed": {"barrier for electrons": "an error in a change of 1.63 eV, against a bar of 0.50 and 1.60 for predicting no change"}}, "known_limit": "Against 12 measured cases on GaN and SiC, ten of this method's conduction edges were within about 0.8 eV, as often high as low. MgO's was about 3 eV too low, and that of an oxide of Al and Ti 1.5 eV too high. So a change in the barrier for electrons between insulators was no better than predicting none. Where our DFT code holds a lanthanide's 4f shell in the core, it uses pslibrary's PAW files with an added f projector. That projector was set by agreement with VASP, so a repeat in VASP isn't wholly independent.", "caveats": ["The learned potential treated Nd as La. DFT has Nd with its 4f shell in the core, so the edges leave out any 4f levels.", "By our own rule, a cell is partly crystallised if its cations' strongest Bragg peak is over half a perfect crystal's. Glassy ones have 0.15 to 0.4 of it, and some lie between.", "The hybrid's gaps of these glasses can miss those of real films by about 2 eV either way. Silica's is 9.9 eV against a measured 8.9 (Afanas'ev and Stesmans, 2000), and MgO's barriers on GaN are 2.3 eV for holes and 0.1 for electrons, against a measured 1.2 and 2.8 (Supardan and colleagues, 2019)."], "against_photoemission": "This very pair wasn't compared. In the check's Al₂O₃ on 4H-SiC, the insulator's conduction edge over the channel's valence edge is 0.82 eV below one group's measured value, and the barrier for holes is 0.71 eV above one group's measured value. In the check's Al₂Hf₂O₇ on 4H-SiC, the insulator's conduction edge over the channel's valence edge is 0.24 eV below one group's measured value, and the barrier for holes is 1.01 eV above one group's measured value. This design may miss by another amount.", "quench_ps": 13.8, "partly_crystallised": false, "strongest_bragg_peak_of_the_cations": 0.228, "barriers_ev": {"electrons": 0.622, "holes": 2.327}, "r2scan_gap_at_one_k_point_ev": 2.555, "largest_force_left_ev_angstrom": 0.396, "structure_from_learned_potential": {"lattice_angstrom": [[9.228, 5.328, 0.0], [-9.228, 5.328, 0.0], [0.0, 0.0, 45.88]], "sites_fractional": [["Si", 0.9996, 0.5049, 0.5975], ["Si", 0.166, 0.8336, 0.5975], ["Si", 0.996, 0.0036, 0.599], ["Si", 0.1668, 0.3341, 0.5977], ["Si", 0.3325, 0.6687, 0.5964], ["Si", 0.3287, 0.1603, 0.5986], ["Si", 0.4957, 0.4992, 0.5966], ["Si", 0.6649, 0.8318, 0.5986], ["Si", 0.4987, 0.9996, 0.5969], ["Si", 0.663, 0.3345, 0.5945], ["Si", 0.8291, 0.6651, 0.5954], ["Si", 0.8255, 0.1682, 0.5967], ["C", 0.1663, 0.6685, 0.5832], ["C", 0.3317, 0.9978, 0.5835], ["C", 0.1649, 0.1668, 0.5846], ["C", 0.3311, 0.5007, 0.5836], ["C", 0.4998, 0.834, 0.584], ["C", 0.4943, 0.3316, 0.5836], ["C", 0.6628, 0.6659, 0.5831], ["C", 0.8295, 0.0014, 0.5844], ["C", 0.6616, 0.1672, 0.5825], ["C", 0.8316, 0.4996, 0.5826], ["C", 0.9983, 0.8353, 0.5849], ["C", 0.9983, 0.3342, 0.5849], ["Si", 0.1668, 0.6673, 0.5422], ["Si", 0.333, 0.9994, 0.5424], ["Si", 0.1662, 0.1665, 0.543], ["Si", 0.3329, 0.5, 0.5423], ["Si", 0.5001, 0.8335, 0.5425], ["Si", 0.4985, 0.3327, 0.5423], ["Si", 0.6658, 0.6668, 0.5422], ["Si", 0.8327, 0.0001, 0.5429], ["Si", 0.6656, 0.1665, 0.5417], ["Si", 0.8333, 0.4999, 0.5418], ["Si", 0.0, 0.8342, 0.5429], ["Si", 0.9999, 0.3334, 0.5429], ["C", 0.1667, 0.5, 0.5288], ["C", 0.3333, 0.8333, 0.5288], ["C", 0.1667, 1.0, 0.5288], ["C", 0.3333, 0.3333, 0.5288], ["C", 0.5, 0.6667, 0.5288], ["C", 0.5, 0.1667, 0.5288], ["C", 0.6667, 0.5, 0.5288], ["C", 0.8333, 0.8333, 0.5288], ["C", 0.6667, 1.0, 0.5288], ["C", 0.8333, 0.3333, 0.5288], ["C", 0.0, 0.6667, 0.5288], ["C", 0.0, 0.1667, 0.5288], ["Si", 0.1667, 0.5, 0.4875], ["Si", 0.3333, 0.8333, 0.4875], ["Si", 0.1667, 1.0, 0.4875], ["Si", 0.3333, 0.3333, 0.4875], ["Si", 0.5, 0.6667, 0.4875], ["Si", 0.5, 0.1667, 0.4875], ["Si", 0.6667, 0.5, 0.4875], ["Si", 0.8333, 0.8333, 0.4875], ["Si", 0.6667, 1.0, 0.4875], ["Si", 0.8333, 0.3333, 0.4875], ["Si", 0.0, 0.6667, 0.4875], ["Si", 0.0, 0.1667, 0.4875], ["C", 0.1667, 0.6667, 0.4738], ["C", 0.3333, 0.0, 0.4738], ["C", 0.1667, 0.1667, 0.4738], ["C", 0.3333, 0.5, 0.4738], ["C", 0.5, 0.8333, 0.4738], ["C", 0.5, 0.3333, 0.4738], ["C", 0.6667, 0.6667, 0.4738], ["C", 0.8333, 0.0, 0.4738], ["C", 0.6667, 0.1667, 0.4738], ["C", 0.8333, 0.5, 0.4738], ["C", 0.0, 0.8333, 0.4738], ["C", 0.0, 0.3333, 0.4738], ["Si", 0.1667, 0.6667, 0.4327], ["Si", 0.3333, 0.0, 0.4327], ["Si", 0.1667, 0.1667, 0.4327], ["Si", 0.3333, 0.5, 0.4327], ["Si", 0.5, 0.8333, 0.4327], ["Si", 0.5, 0.3333, 0.4327], ["Si", 0.6667, 0.6667, 0.4327], ["Si", 0.8333, 0.0, 0.4327], ["Si", 0.6667, 0.1667, 0.4327], ["Si", 0.8333, 0.5, 0.4327], ["Si", 0.0, 0.8333, 0.4327], ["Si", 0.0, 0.3333, 0.4327], ["C", 1.0, 0.5, 0.4191], ["C", 0.1667, 0.8333, 0.4191], ["C", 0.0, 0.0, 0.4191], ["C", 0.1667, 0.3333, 0.4191], ["C", 0.3333, 0.6667, 0.4191], ["C", 0.3333, 0.1667, 0.4191], ["C", 0.5, 0.5, 0.4191], ["C", 0.6667, 0.8333, 0.4191], ["C", 0.5, 1.0, 0.4191], ["C", 0.6667, 0.3333, 0.4191], ["C", 0.8333, 0.6667, 0.4191], ["C", 0.8333, 0.1667, 0.4191], ["Si", 1.0, 0.5, 0.3778], ["Si", 0.1667, 0.8333, 0.3778], ["Si", 0.0, 0.0, 0.3778], ["Si", 0.1667, 0.3333, 0.3778], ["Si", 0.3333, 0.6667, 0.3778], ["Si", 0.3333, 0.1667, 0.3778], ["Si", 0.5, 0.5, 0.3778], ["Si", 0.6667, 0.8333, 0.3778], ["Si", 0.5, 1.0, 0.3778], ["Si", 0.6667, 0.3333, 0.3778], ["Si", 0.8333, 0.6667, 0.3778], ["Si", 0.8333, 0.1667, 0.3778], ["C", 0.1667, 0.6667, 0.364], ["C", 0.3333, 0.0, 0.364], ["C", 0.1667, 0.1667, 0.364], ["C", 0.3333, 0.5, 0.364], ["C", 0.5, 0.8333, 0.364], ["C", 0.5, 0.3333, 0.364], ["C", 0.6667, 0.6667, 0.364], ["C", 0.8333, 0.0, 0.364], ["C", 0.6667, 0.1667, 0.364], ["C", 0.8333, 0.5, 0.364], ["C", 0.0, 0.8333, 0.364], ["C", 0.0, 0.3333, 0.364], ["H", 0.1667, 0.6667, 0.3407], ["H", 0.3333, 0.0, 0.3407], ["H", 0.1667, 0.1667, 0.3407], ["H", 0.3333, 0.5, 0.3407], ["H", 0.5, 0.8333, 0.3407], ["H", 0.5, 0.3333, 0.3407], ["H", 0.6667, 0.6667, 0.3407], ["H", 0.8333, 0.0, 0.3407], ["H", 0.6667, 0.1667, 0.3407], ["H", 0.8333, 0.5, 0.3407], ["H", 0.0, 0.8333, 0.3407], ["H", 0.0, 0.3333, 0.3407], ["Si", 0.0033, 0.5029, 0.9994], ["Si", 0.1686, 0.8334, 0.9975], ["Si", 0.0017, 0.0055, 0.0008], ["Si", 0.1726, 0.3383, 0.003], ["Si", 0.3313, 0.663, 0.0017], ["Si", 0.3328, 0.166, 0.9986], ["Si", 0.5052, 0.5012, 0.9993], ["Si", 0.6668, 0.8339, 0.9997], ["Si", 0.5048, 0.0046, 0.9979], ["Si", 0.6681, 0.3339, 0.002], ["Si", 0.8367, 0.671, 0.0003], ["Si", 0.8379, 0.1683, 0.0002], ["C", 0.1669, 0.668, 0.0139], ["C", 0.3357, 0.0006, 0.012], ["C", 0.169, 0.1687, 0.0142], ["C", 0.3401, 0.5018, 0.0146], ["C", 0.4996, 0.8346, 0.0127], ["C", 0.4998, 0.3327, 0.0135], ["C", 0.669, 0.6685, 0.0136], ["C", 0.8331, 0.0005, 0.014], ["C", 0.6704, 0.1678, 0.0134], ["C", 0.8365, 0.5031, 0.0135], ["C", 0.0033, 0.8374, 0.0125], ["C", 0.0022, 0.3361, 0.0142], ["Si", 0.1664, 0.6672, 0.0548], ["Si", 0.3338, 0.9998, 0.0539], ["Si", 0.1672, 0.1667, 0.0552], ["Si", 0.3351, 0.5004, 0.0555], ["Si", 0.4998, 0.834, 0.0545], ["Si", 0.4994, 0.333, 0.0548], ["Si", 0.667, 0.667, 0.0548], ["Si", 0.8331, 0.9999, 0.055], ["Si", 0.667, 0.1664, 0.0549], ["Si", 0.8343, 0.5009, 0.055], ["Si", 0.0007, 0.834, 0.0545], ["Si", 0.9999, 0.3339, 0.0552], ["C", 0.1667, 0.5, 0.0685], ["C", 0.3333, 0.8333, 0.0685], ["C", 0.1667, 1.0, 0.0685], ["C", 0.3333, 0.3333, 0.0685], ["C", 0.5, 0.6667, 0.0685], ["C", 0.5, 0.1667, 0.0685], ["C", 0.6667, 0.5, 0.0685], ["C", 0.8333, 0.8333, 0.0685], ["C", 0.6667, 1.0, 0.0685], ["C", 0.8333, 0.3333, 0.0685], ["C", 0.0, 0.6667, 0.0685], ["C", 0.0, 0.1667, 0.0685], ["Si", 0.1667, 0.5, 0.1098], ["Si", 0.3333, 0.8333, 0.1098], ["Si", 0.1667, 1.0, 0.1098], ["Si", 0.3333, 0.3333, 0.1098], ["Si", 0.5, 0.6667, 0.1098], ["Si", 0.5, 0.1667, 0.1098], ["Si", 0.6667, 0.5, 0.1098], ["Si", 0.8333, 0.8333, 0.1098], ["Si", 0.6667, 1.0, 0.1098], ["Si", 0.8333, 0.3333, 0.1098], ["Si", 0.0, 0.6667, 0.1098], ["Si", 0.0, 0.1667, 0.1098], ["C", 0.1667, 0.6667, 0.1235], ["C", 0.3333, 0.0, 0.1235], ["C", 0.1667, 0.1667, 0.1235], ["C", 0.3333, 0.5, 0.1235], ["C", 0.5, 0.8333, 0.1235], ["C", 0.5, 0.3333, 0.1235], ["C", 0.6667, 0.6667, 0.1235], ["C", 0.8333, 0.0, 0.1235], ["C", 0.6667, 0.1667, 0.1235], ["C", 0.8333, 0.5, 0.1235], ["C", 0.0, 0.8333, 0.1235], ["C", 0.0, 0.3333, 0.1235], ["Si", 0.1667, 0.6667, 0.1646], ["Si", 0.3333, 0.0, 0.1646], ["Si", 0.1667, 0.1667, 0.1646], ["Si", 0.3333, 0.5, 0.1646], ["Si", 0.5, 0.8333, 0.1646], ["Si", 0.5, 0.3333, 0.1646], ["Si", 0.6667, 0.6667, 0.1646], ["Si", 0.8333, 0.0, 0.1646], ["Si", 0.6667, 0.1667, 0.1646], ["Si", 0.8333, 0.5, 0.1646], ["Si", 0.0, 0.8333, 0.1646], ["Si", 0.0, 0.3333, 0.1646], ["C", 1.0, 0.5, 0.1782], ["C", 0.1667, 0.8333, 0.1782], ["C", 0.0, 0.0, 0.1782], ["C", 0.1667, 0.3333, 0.1782], ["C", 0.3333, 0.6667, 0.1782], ["C", 0.3333, 0.1667, 0.1782], ["C", 0.5, 0.5, 0.1782], ["C", 0.6667, 0.8333, 0.1782], ["C", 0.5, 1.0, 0.1782], ["C", 0.6667, 0.3333, 0.1782], ["C", 0.8333, 0.6667, 0.1782], ["C", 0.8333, 0.1667, 0.1782], ["Si", 1.0, 0.5, 0.2195], ["Si", 0.1667, 0.8333, 0.2195], ["Si", 0.0, 0.0, 0.2195], ["Si", 0.1667, 0.3333, 0.2195], ["Si", 0.3333, 0.6667, 0.2195], ["Si", 0.3333, 0.1667, 0.2195], ["Si", 0.5, 0.5, 0.2195], ["Si", 0.6667, 0.8333, 0.2195], ["Si", 0.5, 1.0, 0.2195], ["Si", 0.6667, 0.3333, 0.2195], ["Si", 0.8333, 0.6667, 0.2195], ["Si", 0.8333, 0.1667, 0.2195], ["C", 0.1667, 0.6667, 0.2333], ["C", 0.3333, 0.0, 0.2333], ["C", 0.1667, 0.1667, 0.2333], ["C", 0.3333, 0.5, 0.2333], ["C", 0.5, 0.8333, 0.2333], ["C", 0.5, 0.3333, 0.2333], ["C", 0.6667, 0.6667, 0.2333], ["C", 0.8333, 0.0, 0.2333], ["C", 0.6667, 0.1667, 0.2333], ["C", 0.8333, 0.5, 0.2333], ["C", 0.0, 0.8333, 0.2333], ["C", 0.0, 0.3333, 0.2333], ["H", 0.1667, 0.6667, 0.2566], ["H", 0.3333, 0.0, 0.2566], ["H", 0.1667, 0.1667, 0.2566], ["H", 0.3333, 0.5, 0.2566], ["H", 0.5, 0.8333, 0.2566], ["H", 0.5, 0.3333, 0.2566], ["H", 0.6667, 0.6667, 0.2566], ["H", 0.8333, 0.0, 0.2566], ["H", 0.6667, 0.1667, 0.2566], ["H", 0.8333, 0.5, 0.2566], ["H", 0.0, 0.8333, 0.2566], ["H", 0.0, 0.3333, 0.2566], ["O", 0.6199, 0.7581, 0.9], ["O", 0.4643, 0.209, 0.9094], ["O", 0.7989, 0.1778, 0.632], ["Nd", 0.4727, 0.8079, 0.9328], ["O", 0.4802, 0.1312, 0.6774], ["O", 0.2284, 0.6153, 0.9145], ["O", 0.3202, 0.163, 0.9636], ["Al", 0.1344, 0.665, 0.6566], ["O", 0.7505, 0.2348, 0.6841], ["O", 0.7421, 0.4922, 0.9156], ["O", 0.0739, 0.6459, 0.8645], ["O", 0.6306, 0.6224, 0.7397], ["Nd", 0.7114, 0.368, 0.7892], ["O", 0.2131, 0.1849, 0.8261], ["O", 0.1579, 0.8212, 0.9624], ["O", 0.0611, 0.3235, 0.7141], ["O", 0.8083, 0.6454, 0.6308], ["O", 0.0072, 0.5298, 0.6322], ["O", 0.4957, 0.4936, 0.6331], ["Nd", 0.236, 0.5478, 0.8647], ["O", 0.0014, 0.0281, 0.9649], ["Nd", 0.4838, 0.9802, 0.8135], ["Al", 0.0384, 0.2192, 0.8948], ["O", 0.6623, 0.8232, 0.634], ["O", 0.1982, 0.8925, 0.7375], ["Nd", 0.2853, 0.1332, 0.7824], ["Al", 0.6548, 0.4959, 0.6466], ["O", 0.9259, 0.7919, 0.8898], ["O", 0.8812, 0.605, 0.7546], ["Al", 0.4159, 0.0477, 0.8901], ["Al", 0.2257, 0.5109, 0.7112], ["O", 0.8242, 0.2699, 0.7594], ["Nd", 0.9904, 0.2486, 0.8135], ["O", 0.5258, 0.5027, 0.9636], ["Al", 0.6409, 0.1838, 0.651], ["O", 0.142, 0.1641, 0.9164], ["Nd", 0.8979, 0.8188, 0.6701], ["O", 0.9397, 0.7288, 0.8209], ["Al", 0.0286, 0.1946, 0.9488], ["O", 0.2225, 0.1723, 0.7302], ["O", 0.3021, 0.8296, 0.6787], ["Nd", 0.7166, 0.9434, 0.8619], ["Al", 0.1433, 0.2763, 0.7419], ["O", 0.5268, 0.0182, 0.9623], ["Nd", 0.4961, 0.6251, 0.7829], ["O", 0.6559, 0.7214, 0.8327], ["Nd", 0.9602, 0.1878, 0.6679], ["O", 0.2726, 0.4849, 0.8155], ["O", 0.3241, 0.1356, 0.6332], ["Nd", 0.8819, 0.443, 0.7156], ["O", 0.7372, 0.1104, 0.8234], ["O", 0.014, 0.5041, 0.9632], ["O", 0.7477, 0.4555, 0.8434], ["Al", 0.1253, 0.9887, 0.7198], ["O", 0.1803, 0.3473, 0.634], ["O", 0.3975, 0.4451, 0.8633], ["O", 0.4691, 0.392, 0.8001], ["Nd", 0.1073, 0.6983, 0.7789], ["Al", 0.8172, 0.7293, 0.7481], ["Al", 0.343, 0.3703, 0.8284], ["O", 0.0253, 0.6764, 0.6875], ["O", 0.5073, 0.1527, 0.7852], ["Al", 0.6772, 0.4978, 0.9499], ["O", 0.6911, 0.5297, 0.6829], ["O", 0.3006, 0.4535, 0.7423], ["O", 0.3729, 0.0192, 0.8538], ["O", 0.6183, 0.3055, 0.7288], ["Al", 0.9323, 0.5736, 0.8387], ["O", 0.1711, 0.3467, 0.9668], ["Nd", 0.1198, 0.9377, 0.8523], ["O", 0.5123, 0.0115, 0.6331], ["Al", 0.187, 0.7736, 0.7095], ["O", 0.3914, 0.5573, 0.6872], ["O", 0.1524, 0.5194, 0.6751], ["O", 0.9869, 0.0112, 0.6344], ["Nd", 0.0472, 0.6973, 0.9194], ["Al", 0.3028, 0.0004, 0.6596], ["Nd", 0.5488, 0.8478, 0.6745], ["O", 0.0653, 0.3099, 0.8626], ["O", 0.2381, 0.9583, 0.9069], ["Al", 0.2872, 0.1281, 0.9268], ["O", 0.1803, 0.6295, 0.7305], ["Al", 0.2925, 0.509, 0.6535], ["O", 0.0405, 0.1723, 0.7705], ["Nd", 0.8382, 0.8586, 0.9281], ["O", 0.1733, 0.8314, 0.6339], ["O", 0.5551, 0.0085, 0.8978], ["Nd", 0.64, 0.5487, 0.8736], ["Nd", 0.4906, 0.4193, 0.7133], ["O", 0.7986, 0.968, 0.6866], ["O", 0.5358, 0.854, 0.7787], ["O", 0.7968, 0.817, 0.7787], ["Nd", 0.708, 0.222, 0.9278], ["O", 0.6576, 0.3392, 0.6317], ["O", 0.9191, 0.9758, 0.8342], ["Nd", 0.7514, 0.0249, 0.7532], ["O", 0.5776, 0.9937, 0.7192], ["O", 0.156, 0.9837, 0.6827], ["Al", 0.1596, 0.4924, 0.9456], ["O", 0.6636, 0.8322, 0.9641], ["O", 0.9788, 0.4916, 0.8098], ["Al", 0.5888, 0.1541, 0.7083], ["O", 0.226, 0.9109, 0.8027], ["O", 0.9364, 0.8734, 0.7249], ["O", 0.3142, 0.6344, 0.9665], ["O", 0.865, 0.0698, 0.9013], ["O", 0.3316, 0.6648, 0.6328], ["O", 0.0351, 0.3326, 0.9226], ["Al", 0.8283, 0.8077, 0.8157], ["O", 0.8288, 0.6633, 0.9638], ["O", 0.6715, 0.3435, 0.966], ["O", 0.8557, 0.172, 0.9641]]}, "structure_after_r2scan": {"lattice_angstrom": [[9.228, 5.328, 0.0], [-9.228, 5.328, 0.0], [0.0, 0.0, 45.88]], "sites_fractional": [["Si", 0.0001, 0.5039, 0.5979], ["Si", 0.1672, 0.8325, 0.5982], ["Si", 0.9963, 0.0025, 0.5997], ["Si", 0.1667, 0.3323, 0.5982], ["Si", 0.3314, 0.6674, 0.5968], ["Si", 0.3296, 0.1592, 0.5995], ["Si", 0.4951, 0.4988, 0.5966], ["Si", 0.6635, 0.8309, 0.5989], ["Si", 0.4992, 0.9995, 0.5975], ["Si", 0.6636, 0.3355, 0.5955], ["Si", 0.8296, 0.6653, 0.596], ["Si", 0.8263, 0.1676, 0.5971], ["C", 0.1662, 0.6677, 0.5833], ["C", 0.3322, 0.9973, 0.5838], ["C", 0.1655, 0.1655, 0.585], ["C", 0.3306, 0.4999, 0.5837], ["C", 0.4988, 0.8333, 0.5842], ["C", 0.4947, 0.3311, 0.5841], ["C", 0.6631, 0.6655, 0.5833], ["C", 0.8297, 0.0005, 0.5848], ["C", 0.6623, 0.1678, 0.5831], ["C", 0.8321, 0.4996, 0.5831], ["C", 0.9991, 0.8347, 0.5854], ["C", 0.9986, 0.3333, 0.5851], ["Si", 0.1668, 0.6672, 0.5424], ["Si", 0.333, 0.9992, 0.5427], ["Si", 0.1663, 0.1662, 0.5433], ["Si", 0.3328, 0.4998, 0.5424], ["Si", 0.4997, 0.8334, 0.5427], ["Si", 0.4985, 0.3325, 0.5426], ["Si", 0.6658, 0.6666, 0.5424], ["Si", 0.8328, 0.0, 0.5431], ["Si", 0.6656, 0.1667, 0.5421], ["Si", 0.8333, 0.4998, 0.5422], ["Si", 0.0002, 0.834, 0.5432], ["Si", 1.0, 0.3331, 0.5431], ["C", 0.1667, 0.5, 0.5288], ["C", 0.3333, 0.8333, 0.5288], ["C", 0.1667, 1.0, 0.5288], ["C", 0.3333, 0.3333, 0.5288], ["C", 0.5, 0.6667, 0.5288], ["C", 0.5, 0.1667, 0.5288], ["C", 0.6667, 0.5, 0.5288], ["C", 0.8333, 0.8333, 0.5288], ["C", 0.6667, 1.0, 0.5288], ["C", 0.8333, 0.3333, 0.5288], ["C", 0.0, 0.6667, 0.5288], ["C", 0.0, 0.1667, 0.5288], ["Si", 0.1667, 0.5, 0.4875], ["Si", 0.3333, 0.8333, 0.4875], ["Si", 0.1667, 1.0, 0.4875], ["Si", 0.3333, 0.3333, 0.4875], ["Si", 0.5, 0.6667, 0.4875], ["Si", 0.5, 0.1667, 0.4875], ["Si", 0.6667, 0.5, 0.4875], ["Si", 0.8333, 0.8333, 0.4875], ["Si", 0.6667, 1.0, 0.4875], ["Si", 0.8333, 0.3333, 0.4875], ["Si", 0.0, 0.6667, 0.4875], ["Si", 0.0, 0.1667, 0.4875], ["C", 0.1667, 0.6667, 0.4738], ["C", 0.3333, 0.0, 0.4738], ["C", 0.1667, 0.1667, 0.4738], ["C", 0.3333, 0.5, 0.4738], ["C", 0.5, 0.8333, 0.4738], ["C", 0.5, 0.3333, 0.4738], ["C", 0.6667, 0.6667, 0.4738], ["C", 0.8333, 0.0, 0.4738], ["C", 0.6667, 0.1667, 0.4738], ["C", 0.8333, 0.5, 0.4738], ["C", 0.0, 0.8333, 0.4738], ["C", 0.0, 0.3333, 0.4738], ["Si", 0.1667, 0.6667, 0.4327], ["Si", 0.3333, 0.0, 0.4327], ["Si", 0.1667, 0.1667, 0.4327], ["Si", 0.3333, 0.5, 0.4327], ["Si", 0.5, 0.8333, 0.4327], ["Si", 0.5, 0.3333, 0.4327], ["Si", 0.6667, 0.6667, 0.4327], ["Si", 0.8333, 0.0, 0.4327], ["Si", 0.6667, 0.1667, 0.4327], ["Si", 0.8333, 0.5, 0.4327], ["Si", 0.0, 0.8333, 0.4327], ["Si", 0.0, 0.3333, 0.4327], ["C", 1.0, 0.5, 0.4191], ["C", 0.1667, 0.8333, 0.4191], ["C", 0.0, 0.0, 0.4191], ["C", 0.1667, 0.3333, 0.4191], ["C", 0.3333, 0.6667, 0.4191], ["C", 0.3333, 0.1667, 0.4191], ["C", 0.5, 0.5, 0.4191], ["C", 0.6667, 0.8333, 0.4191], ["C", 0.5, 1.0, 0.4191], ["C", 0.6667, 0.3333, 0.4191], ["C", 0.8333, 0.6667, 0.4191], ["C", 0.8333, 0.1667, 0.4191], ["Si", 1.0, 0.5, 0.3778], ["Si", 0.1667, 0.8333, 0.3778], ["Si", 0.0, 0.0, 0.3778], ["Si", 0.1667, 0.3333, 0.3778], ["Si", 0.3333, 0.6667, 0.3778], ["Si", 0.3333, 0.1667, 0.3778], ["Si", 0.5, 0.5, 0.3778], ["Si", 0.6667, 0.8333, 0.3778], ["Si", 0.5, 1.0, 0.3778], ["Si", 0.6667, 0.3333, 0.3778], ["Si", 0.8333, 0.6667, 0.3778], ["Si", 0.8333, 0.1667, 0.3778], ["C", 0.1667, 0.6667, 0.364], ["C", 0.3333, 0.0, 0.364], ["C", 0.1667, 0.1667, 0.364], ["C", 0.3333, 0.5, 0.364], ["C", 0.5, 0.8333, 0.364], ["C", 0.5, 0.3333, 0.364], ["C", 0.6667, 0.6667, 0.364], ["C", 0.8333, 0.0, 0.364], ["C", 0.6667, 0.1667, 0.364], ["C", 0.8333, 0.5, 0.364], ["C", 0.0, 0.8333, 0.364], ["C", 0.0, 0.3333, 0.364], ["H", 0.1667, 0.6667, 0.3407], ["H", 0.3333, 0.0, 0.3407], ["H", 0.1667, 0.1667, 0.3407], ["H", 0.3333, 0.5, 0.3407], ["H", 0.5, 0.8333, 0.3407], ["H", 0.5, 0.3333, 0.3407], ["H", 0.6667, 0.6667, 0.3407], ["H", 0.8333, 0.0, 0.3407], ["H", 0.6667, 0.1667, 0.3407], ["H", 0.8333, 0.5, 0.3407], ["H", 0.0, 0.8333, 0.3407], ["H", 0.0, 0.3333, 0.3407], ["Si", 0.006, 0.5021, 0.9982], ["Si", 0.1658, 0.8326, 0.9973], ["Si", 0.0017, 0.007, 1.0], ["Si", 0.1696, 0.334, 0.0025], ["Si", 0.3332, 0.6628, 0.0014], ["Si", 0.3327, 0.1639, 0.9977], ["Si", 0.5034, 0.4997, 0.9993], ["Si", 0.6686, 0.833, 0.9998], ["Si", 0.5035, 0.001, 0.9976], ["Si", 0.6669, 0.3334, 0.0021], ["Si", 0.8353, 0.6682, 0.0001], ["Si", 0.8353, 0.1697, 0.0007], ["C", 0.1678, 0.6679, 0.0132], ["C", 0.3349, 0.9988, 0.0116], ["C", 0.1697, 0.1671, 0.0138], ["C", 0.3374, 0.4991, 0.0144], ["C", 0.501, 0.8334, 0.0127], ["C", 0.4984, 0.3312, 0.0135], ["C", 0.6685, 0.6669, 0.0137], ["C", 0.8334, 0.0017, 0.0137], ["C", 0.6676, 0.1666, 0.0134], ["C", 0.838, 0.5018, 0.013], ["C", 0.001, 0.8371, 0.0122], ["C", 0.0017, 0.3354, 0.0142], ["Si", 0.1665, 0.667, 0.0544], ["Si", 0.3337, 0.9995, 0.0536], ["Si", 0.1675, 0.1663, 0.0549], ["Si", 0.3346, 0.4997, 0.0552], ["Si", 0.4999, 0.8336, 0.0544], ["Si", 0.4987, 0.3325, 0.0546], ["Si", 0.6668, 0.6666, 0.0547], ["Si", 0.8332, 0.0001, 0.0548], ["Si", 0.6663, 0.166, 0.0548], ["Si", 0.835, 0.5007, 0.0546], ["Si", 0.0002, 0.8342, 0.0542], ["Si", 0.9999, 0.3341, 0.055], ["C", 0.1667, 0.5, 0.0685], ["C", 0.3333, 0.8333, 0.0685], ["C", 0.1667, 1.0, 0.0685], ["C", 0.3333, 0.3333, 0.0685], ["C", 0.5, 0.6667, 0.0685], ["C", 0.5, 0.1667, 0.0685], ["C", 0.6667, 0.5, 0.0685], ["C", 0.8333, 0.8333, 0.0685], ["C", 0.6667, 1.0, 0.0685], ["C", 0.8333, 0.3333, 0.0685], ["C", 0.0, 0.6667, 0.0685], ["C", 0.0, 0.1667, 0.0685], ["Si", 0.1667, 0.5, 0.1098], ["Si", 0.3333, 0.8333, 0.1098], ["Si", 0.1667, 1.0, 0.1098], ["Si", 0.3333, 0.3333, 0.1098], ["Si", 0.5, 0.6667, 0.1098], ["Si", 0.5, 0.1667, 0.1098], ["Si", 0.6667, 0.5, 0.1098], ["Si", 0.8333, 0.8333, 0.1098], ["Si", 0.6667, 1.0, 0.1098], ["Si", 0.8333, 0.3333, 0.1098], ["Si", 0.0, 0.6667, 0.1098], ["Si", 0.0, 0.1667, 0.1098], ["C", 0.1667, 0.6667, 0.1235], ["C", 0.3333, 0.0, 0.1235], ["C", 0.1667, 0.1667, 0.1235], ["C", 0.3333, 0.5, 0.1235], ["C", 0.5, 0.8333, 0.1235], ["C", 0.5, 0.3333, 0.1235], ["C", 0.6667, 0.6667, 0.1235], ["C", 0.8333, 0.0, 0.1235], ["C", 0.6667, 0.1667, 0.1235], ["C", 0.8333, 0.5, 0.1235], ["C", 0.0, 0.8333, 0.1235], ["C", 0.0, 0.3333, 0.1235], ["Si", 0.1667, 0.6667, 0.1646], ["Si", 0.3333, 0.0, 0.1646], ["Si", 0.1667, 0.1667, 0.1646], ["Si", 0.3333, 0.5, 0.1646], ["Si", 0.5, 0.8333, 0.1646], ["Si", 0.5, 0.3333, 0.1646], ["Si", 0.6667, 0.6667, 0.1646], ["Si", 0.8333, 0.0, 0.1646], ["Si", 0.6667, 0.1667, 0.1646], ["Si", 0.8333, 0.5, 0.1646], ["Si", 0.0, 0.8333, 0.1646], ["Si", 0.0, 0.3333, 0.1646], ["C", 1.0, 0.5, 0.1782], ["C", 0.1667, 0.8333, 0.1782], ["C", 0.0, 0.0, 0.1782], ["C", 0.1667, 0.3333, 0.1782], ["C", 0.3333, 0.6667, 0.1782], ["C", 0.3333, 0.1667, 0.1782], ["C", 0.5, 0.5, 0.1782], ["C", 0.6667, 0.8333, 0.1782], ["C", 0.5, 1.0, 0.1782], ["C", 0.6667, 0.3333, 0.1782], ["C", 0.8333, 0.6667, 0.1782], ["C", 0.8333, 0.1667, 0.1782], ["Si", 1.0, 0.5, 0.2195], ["Si", 0.1667, 0.8333, 0.2195], ["Si", 0.0, 0.0, 0.2195], ["Si", 0.1667, 0.3333, 0.2195], ["Si", 0.3333, 0.6667, 0.2195], ["Si", 0.3333, 0.1667, 0.2195], ["Si", 0.5, 0.5, 0.2195], ["Si", 0.6667, 0.8333, 0.2195], ["Si", 0.5, 1.0, 0.2195], ["Si", 0.6667, 0.3333, 0.2195], ["Si", 0.8333, 0.6667, 0.2195], ["Si", 0.8333, 0.1667, 0.2195], ["C", 0.1667, 0.6667, 0.2333], ["C", 0.3333, 0.0, 0.2333], ["C", 0.1667, 0.1667, 0.2333], ["C", 0.3333, 0.5, 0.2333], ["C", 0.5, 0.8333, 0.2333], ["C", 0.5, 0.3333, 0.2333], ["C", 0.6667, 0.6667, 0.2333], ["C", 0.8333, 0.0, 0.2333], ["C", 0.6667, 0.1667, 0.2333], ["C", 0.8333, 0.5, 0.2333], ["C", 0.0, 0.8333, 0.2333], ["C", 0.0, 0.3333, 0.2333], ["H", 0.1667, 0.6667, 0.2566], ["H", 0.3333, 0.0, 0.2566], ["H", 0.1667, 0.1667, 0.2566], ["H", 0.3333, 0.5, 0.2566], ["H", 0.5, 0.8333, 0.2566], ["H", 0.5, 0.3333, 0.2566], ["H", 0.6667, 0.6667, 0.2566], ["H", 0.8333, 0.0, 0.2566], ["H", 0.6667, 0.1667, 0.2566], ["H", 0.8333, 0.5, 0.2566], ["H", 0.0, 0.8333, 0.2566], ["H", 0.0, 0.3333, 0.2566], ["O", 0.6483, 0.7622, 0.9006], ["O", 0.4753, 0.1822, 0.9094], ["O", 0.8017, 0.1764, 0.6327], ["Nd", 0.4927, 0.8011, 0.9324], ["O", 0.4922, 0.1293, 0.6788], ["O", 0.2522, 0.6223, 0.9144], ["O", 0.3226, 0.1565, 0.9624], ["Al", 0.1444, 0.6575, 0.6563], ["O", 0.7671, 0.2454, 0.6844], ["O", 0.728, 0.4802, 0.9148], ["O", 0.0708, 0.6224, 0.8663], ["O", 0.6386, 0.6153, 0.7459], ["Nd", 0.7199, 0.3812, 0.7882], ["O", 0.244, 0.1765, 0.8304], ["O", 0.1475, 0.8212, 0.9623], ["O", 0.0688, 0.3102, 0.7141], ["O", 0.8092, 0.6481, 0.6316], ["O", 0.0099, 0.527, 0.6326], ["O", 0.4914, 0.4943, 0.6334], ["Nd", 0.2208, 0.5203, 0.8674], ["O", 0.0001, 0.0346, 0.964], ["Nd", 0.4983, 0.985, 0.8129], ["Al", 0.0671, 0.2066, 0.8937], ["O", 0.6551, 0.8194, 0.634], ["O", 0.2009, 0.878, 0.7381], ["Nd", 0.2987, 0.1342, 0.785], ["Al", 0.6541, 0.5019, 0.6476], ["O", 0.9479, 0.7888, 0.8922], ["O", 0.8908, 0.6027, 0.756], ["Al", 0.4299, 0.0205, 0.8903], ["Al", 0.2336, 0.5021, 0.7115], ["O", 0.8407, 0.2712, 0.7642], ["Nd", 0.9908, 0.2673, 0.8113], ["O", 0.5224, 0.5009, 0.9636], ["Al", 0.6487, 0.1877, 0.6517], ["O", 0.1743, 0.1386, 0.906], ["Nd", 0.9119, 0.8193, 0.6708], ["O", 0.9641, 0.7373, 0.822], ["Al", 0.0007, 0.1893, 0.947], ["O", 0.2333, 0.1617, 0.7337], ["O", 0.312, 0.8231, 0.6797], ["Nd", 0.7514, 0.9567, 0.8648], ["Al", 0.1521, 0.2677, 0.743], ["O", 0.5255, 0.0081, 0.9617], ["Nd", 0.5112, 0.6248, 0.7877], ["O", 0.6749, 0.7309, 0.8337], ["Nd", 0.9614, 0.183, 0.6677], ["O", 0.2785, 0.4785, 0.8174], ["O", 0.3291, 0.1346, 0.6342], ["Nd", 0.903, 0.4413, 0.7178], ["O", 0.7488, 0.0941, 0.8238], ["O", 0.026, 0.5037, 0.9617], ["O", 0.7531, 0.4656, 0.8405], ["Al", 0.135, 0.9814, 0.7209], ["O", 0.1809, 0.3428, 0.6344], ["O", 0.4112, 0.4513, 0.8648], ["O", 0.4771, 0.3933, 0.801], ["Nd", 0.1175, 0.7024, 0.7791], ["Al", 0.8288, 0.7295, 0.7499], ["Al", 0.3529, 0.3663, 0.8306], ["O", 0.031, 0.6664, 0.6878], ["O", 0.5242, 0.1617, 0.7857], ["Al", 0.6714, 0.4934, 0.9493], ["O", 0.6883, 0.5474, 0.6835], ["O", 0.3092, 0.4465, 0.7423], ["O", 0.382, 0.979, 0.8549], ["O", 0.6413, 0.3165, 0.7294], ["Al", 0.941, 0.5738, 0.8387], ["O", 0.1598, 0.3353, 0.9666], ["Nd", 0.1384, 0.9392, 0.8557], ["O", 0.5134, 0.013, 0.634], ["Al", 0.1918, 0.7626, 0.7098], ["O", 0.4019, 0.5568, 0.6879], ["O", 0.1598, 0.5111, 0.6758], ["O", 0.9886, 0.0087, 0.6352], ["Nd", 0.0649, 0.6919, 0.9195], ["Al", 0.3139, 0.9981, 0.66], ["Nd", 0.5571, 0.8463, 0.6752], ["O", 0.0546, 0.2814, 0.8612], ["O", 0.2571, 0.9317, 0.9079], ["Al", 0.2975, 0.1064, 0.9258], ["O", 0.1776, 0.6143, 0.7312], ["Al", 0.3044, 0.5052, 0.6534], ["O", 0.0517, 0.1738, 0.773], ["Nd", 0.8532, 0.8499, 0.9303], ["O", 0.18, 0.8291, 0.6346], ["O", 0.5797, 0.9991, 0.8984], ["Nd", 0.653, 0.5591, 0.8734], ["Nd", 0.5072, 0.4303, 0.7165], ["O", 0.8071, 0.9604, 0.6853], ["O", 0.5405, 0.8482, 0.7802], ["O", 0.819, 0.8268, 0.7803], ["Nd", 0.6902, 0.2113, 0.9296], ["O", 0.6586, 0.3427, 0.6329], ["O", 0.943, 0.9728, 0.8392], ["Nd", 0.7553, 0.0224, 0.7577], ["O", 0.6064, 0.005, 0.7201], ["O", 0.166, 0.9782, 0.6837], ["Al", 0.1781, 0.4922, 0.9451], ["O", 0.6725, 0.8315, 0.9642], ["O", 0.9875, 0.4922, 0.8096], ["Al", 0.6074, 0.1612, 0.7092], ["O", 0.245, 0.9127, 0.8021], ["O", 0.9435, 0.8654, 0.7248], ["O", 0.3254, 0.6368, 0.9662], ["O", 0.8969, 0.0785, 0.9104], ["O", 0.3252, 0.6588, 0.6333], ["O", 0.0798, 0.3406, 0.919], ["Al", 0.8509, 0.816, 0.8175], ["O", 0.8249, 0.6567, 0.9635], ["O", 0.6684, 0.3425, 0.9663], ["O", 0.847, 0.1818, 0.9643]]}, "definitions": "The barrier for holes is the channel's valence edge less the insulator's, and that for electrons is the insulator's conduction edge less the channel's. By our own rule, the glass's valence edge passes over one filled level for every 20 anions, which in oxides usually puts it 0.2 to 0.7 eV under the highest, and with nitrogen can put it further. Its conduction edge passes over up to as many empty levels that are spread over fewer than ten atoms.", "run_times": ["r²SCAN and HSE06 on the channel's crystal in our DFT code (8 atoms): 8 s on 16 vCPUs (Intel Xeon).", "melt, quench and vibrations of the glass with PET-MAD, 6 runs (105 atoms): 1,451 to 5,442 s each on 4 vCPUs (AMD EPYC, Intel Xeon).", "r²SCAN relaxation of the glass in our DFT code, 6 runs (105 atoms): 212 to 627 s each on 16 vCPUs (AMD EPYC, Intel Xeon).", "levels of the glass in our DFT code, once with HSE06 and twice with dielectric-dependent PBE0, 6 runs (105 atoms): 181 to 451 s each on 16 vCPUs (AMD EPYC).", "melt and quench of the insulator on the channel with PET-MAD, 10 runs (280 atoms): 834 to 1,718 s each on 16 vCPUs (AMD EPYC).", "r²SCAN relaxation of the stack in our DFT code, 10 runs (376 atoms): 220 to 692 s each on 16 vCPUs (AMD EPYC, Intel Xeon)."]}